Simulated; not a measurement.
{"formula": "V6CrNi", "space_group": "Cmmm", "property": "optical response and colour of a metal", "method": {"name": "r²SCAN", "program": "dft", "known_error": "In our tests on 21 metals, its reflectance near 633 nm missed the measured one by 4 percentage points in the median, but by 19 to 28 in copper, TiN and AuAl₂, and in an earlier test by 38 in VN."}, "notes": ["The spectrum is that of independent particles, without local fields or spin–orbit coupling. The free electrons' damping isn't calculated, but taken as 0.1 eV. The transitions between bands are smeared by 0.1 eV, and their lifetimes, which would smooth peaks and dips, are left out.", "A reflectance is a flat surface's at normal incidence, and the colour is that of its mirror reflection in daylight. They and ε are means over polarisations. The film is free-standing and has that mean ε, and the sunlight is AM1.5G. The sphere is far smaller than the wavelength, and a value for a range is a mean over photon energy. The dip is the lowest clear local minimum from 390 to 750 nm, and its place is only rough.", "These are the figures of the magnetic order that is given, and can change much with that order. The plasma energy and colour can be far off if the moments are false.", "The lowest plasmon is taken as the first energy at which ε₁ rises through zero with an ε₂ under 2, or under 5 if that zero is sharp. The strongest peak of energy loss can lie far higher. Over 8 eV ε₁ often grazes zero, so the plasmon can be many eV wide, and another zero could have counted. Its energy hasn't been tested against measurement.", "The remaining notes are on the crystal's structure and ground state.", "r²SCAN puts the magnetic metals Cr, Fe and Co too low in energy beside many of their compounds, so one that has been made can seem unstable, most of all where that element is among its competing phases."], "caution": "The crystal's structure or ground state is in some doubt; see the notes after the results.", "values": {"unscreened_plasma_energy_of_free_electrons_eV": 4.07, "least_unscreened_plasma_energy_over_polarisations_eV": 3.42, "polarisation_of_plasmon_and_onset": "along a", "lowest_plasmon_eV": 10.78, "interband_onset_eV": null, "reflectance_percent": {"450 nm": 54, "550 nm": 60, "633 nm": 63, "650 nm": 64}, "permittivity_at_633_nm": {"ε1": -6.3, "ε2": 29}, "dip_in_reflectance": {"wavelength_nm": 460, "reflectance_percent": 54}, "interband_ε2": {"0.5 eV": 144, "0.75 eV": 103, "1 eV": 62, "1.25 eV": 44, "1.5 eV": 35, "2 eV": 28, "3 eV": 25, "5 eV": 9.8}, "plasmonic_quality_−ε1/ε2_at_633_nm": 0.22, "colour_CIELAB": {"L*": 82, "a*": 1, "b*": 5, "C*": 5}, "sunlight_absorbed_by_an_opaque_piece_percent": 33, "daylight_through_a_10_nm_film_percent": 17, "width_of_hyperbolic_range_eV": 0.0, "absorption_of_a_small_sphere_in_water_um2_per_um3": {"400 to 700 nm": 11, "700 to 1350 nm": 3.4}, "mean_interband_ε2_from_800_to_2500_nm": 72}, "structure": {"cell": {"a": 5.859, "b": 8.431, "c": 4.063}, "sites": [["V", "4e", 0.25, 0.25, 0], ["V", "4h", 0.2364, 0, 0.5], ["V", "4j", 0, 0.2529, 0.5], ["Cr", "2a", 0, 0, 0], ["Ni", "2b", 0.5, 0, 0]], "relaxed_in": "r²SCAN", "starting_structure": "a calculated one from the Alexandria database"}, "ground_state": {"method": "r²SCAN", "program": "dft", "energy_above_hull_meV_per_atom": 49, "magnetic_order": "ferromagnetic", "kind_of_order_is_decided_in_this_method": false}, "notes_on_the_results": {"notes": ["The free electrons' plasma energy is 4.07 eV (4.4 along a, 3.4 along b and 4.3 along c). The plasmon is given for light polarised along a, where the crystal conducts best. That polarisation's ε₁ first rises through zero at 2.55 eV, but with an ε₂ of 21 that is too damped to count as a plasmon. The lowest zero that is sharp, or has little loss, is the plasmon at 10.78 eV.", "Up to 8 eV, the mean ε₂ of the transitions between bands has a local peak of 4.7 at 7.5 eV. For light polarised along a, the ε₂ of the transitions between bands is already over 1 at 0.3 eV, the lowest energy that is looked at, so no onset is given. A clear window, in which it stays under 1 just above the plasmon, is looked for only where the plasmon lies under 5 eV.", "At 633 nm, depending on the polarisation, it reflects 62% along a, 64% along b and 64% along c, a contrast of 2 points.", "The absorption of a small sphere of it in water has no strong, clear peak between 0.5 and 5 eV, but rises to 40 μm² per μm³ by 5 eV. The sphere's plasmon needs ε₁ near −3.5 and a small ε₂.", "From 0.66 eV to 0.81 eV, ε₁ is negative for one polarisation and positive for another, and that is the widest of several such stretches. But to count as hyperbolic it has to be larger in size than ε₂ in both, and no such range is 0.05 eV wide. Within that stretch it comes nearest at 0.76 eV, where ε is −52 + 126i along a, 9.2 + 99i along b and −48 + 92i along c.", "The remaining notes are on the crystal's structure and ground state.", "The magnetic order is undecided, since the lowest states are too close to rank with confidence. DFT often gives a metal weak moments that the real one lacks, so this one's may not be real."]}, "run_times": {"this_property": ["r²SCAN single point with independent-particle optics (8 atoms, 864 k-points, 432-point k-mesh for the optics, 129 bands, k·p interpolation between the k-points, spin-polarised): 72 s on 16 vCPUs (AMD EPYC)."]}}